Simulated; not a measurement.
{"formula": "LaPdAuSn", "space_group": "P6_3mc", "property": "plasma frequency and Fermi velocity", "method": {"name": "r²SCAN", "program": "The DFT code and BoltzTraP2 26.3.1", "known_error": "In our tests on 28 metals, its plasma frequencies missed the measured ones by 13% in the median and were mostly too high, most of all in the magnets Fe and FeSn, at 1.7 and 2.6 times the measured."}, "notes": ["BoltzTraP2 interpolated the bands from 640 irreducible k-points. The sums over the Fermi surface are at 300 K, without spin–orbit coupling. The plasma frequency is Drude's, unscreened. All electrons are taken to have one mean free path λ, which isn't calculated. Correlations that make electrons heavier are left out."], "structure": {"cell": {"a": 4.709, "c": 9.591}, "sites": [["La", "2b", "1/3", "2/3", 0], ["Pd", "2b", "1/3", "2/3", 0.3363], ["Au", "2b", "1/3", "2/3", 0.663], ["Sn", "2a", 0, 0, 0.2659]], "relaxed_in": "r²SCAN", "starting_structure": "a calculated one from the Open Quantum Materials Database"}, "values": {"plasma_frequency_eV": 4.41, "rms_fermi_velocity_1e5_m_per_s": 4.46, "resistivity_times_mean_free_path_1e-16_ohm_m2": 13.5, "lowest_plasma_frequency_eV": 3.2, "highest_plasma_frequency_eV": 4.91, "resistivity_times_mean_free_path_along_best_axis_1e-16_ohm_m2": 12.2, "resistivity_times_mean_free_path_along_worst_axis_1e-16_ohm_m2": 17.1}, "ground_state": {"method": "r²SCAN", "program": "dft", "energy_above_hull_meV_per_atom": 65, "magnetic_order": "none"}, "notes_on_the_results": {"notes": ["The plasma frequency is 4.91 eV in the ab plane and 3.20 along c, with a root mean square of 4.41. On their own k-mesh, these sums have 0.86 states per eV and atom at the Fermi level.", "The resistivity times λ is 12.2 × 10⁻¹⁶ Ω m² in the ab plane and 17.1 along c, with a harmonic mean of 13.5."]}, "run_times": {"this_property": ["r²SCAN single point with band energies, 2 runs (8 atoms, 324 k-points): 28 s (bands at 42 k-points) and 41 s (bands at 96 k-points) on 4 vCPUs (Intel Xeon).", "r²SCAN single point with band energies, 5 runs (8 atoms, 324 k-points): from 15 s (bands at 320 k-points) to 39 s (bands at 640 k-points) on 16 vCPUs, summing to 2.2 min.", "BoltzTraP2, band interpolation and Boltzmann transport, 4 runs (8 atoms, 6 bands): from 6 s (42 irreducible k-points) to 8 s (640 irreducible k-points) on 4 vCPUs (Intel Xeon), summing to 26 s.", "Together these used 42 vCPU-minutes."]}}